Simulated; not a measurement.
{"material": "amorphous Si₈₁N₁₉ at 2.289 g/cm³", "family": "covalent amorphous films", "design": {"base": "Si", "second": "N", "second_percent": 19, "third": null, "third_percent": 0, "fourth": null, "fourth_percent": 0, "packing": 92}, "nominal_atomic_percent": {"N": 19.0, "Si": 81.0}, "method": "One cell of this glass, which learned potentials quenched from the melt and DFT then relaxed. One cell's values scatter about the glass's. Springs hindered gas molecules from forming while it was hot, and where there is Si they also hinder any O from bonding to C or H. The density is an input. So fast a quench leaves far more dangling bonds than a real film has, and the composition may really crystallise or unmix. VASP then calculated the cells in r²SCAN+rVV10 at one k-point, without spin. A cell counts as relaxed if no force is over 0.15 eV/Å. A learned potential proposes how the ions follow a strain or a field, and directions in which it slides are pinned. That can leave one cell's modulus a fifth too high. The moduli are Voigt's averages, an upper bound. Neighbours are counted within 0.4 Å of the sum of their covalent radii but not across four-membered rings, and their means are over the atoms other than hydrogen. The mean bond length averages each kind of bond's median, and leaves out bonds to hydrogen. The formation energy is from the elements' crystals and molecules, whose runs had their own cutoff and k-meshes, with no correction. The electrons' responses are plain r²SCAN's. The spectrum is of independent electrons on a finer mesh, with the empty bands raised by HSE06's shift. The index is at 633 nm, from ε∞ in a finite field, with that spectrum's dispersion. A defect's absorption can pull a cell's index below √ε∞.", "check_against_measurements": {"summary": "Against measurements on deposited films, at their measured densities, this method's mean error, and its root-mean-square error in a change, were: Young's modulus 15% high and 31% (9 cases, and 4 with no value); index 31% high and 76% (10 cases, and 7 with no value); dielectric constant κ 4% low and 23% (13 cases, and 1 with no value). Over amorphous materials of all sorts, they were 1% high and 2% for 50 bond lengths, and 1% high and 13% for 53 coordination numbers. The index did no better than predicting no change. No formation energy or thermal conductivity was compared.", "properties": {"Young's modulus": {"bar": "missed, with an error in a change of 31%, against a bar of 22% and 143% for predicting no change", "least_change_taken_as_resolved": "37%"}, "dielectric constant κ": {"bar": "missed, with an error in a change of 23%, against a bar of 15% and 40% for predicting no change", "least_change_taken_as_resolved": "27%"}, "mean bond length": {"bar": "missed, with an error in a change of 2.7% among films, against a bar of 2% and 22% for predicting no change", "least_change_taken_as_resolved": "4%"}, "mean coordination number": {"bar": "missed, with an error in a change of 13% (15% among films), against a bar of 10% and 69% for predicting no change", "least_change_taken_as_resolved": "17%"}}, "failed": {"refractive index": "an error in a change of 76%, against a bar of 3.5% and 18% for predicting no change"}}, "atoms_in_the_cell": {"N": 20, "Si": 84}, "density_g_per_cm3": 2.289, "youngs_modulus_gpa": 130.348, "mean_coordination": 3.75, "mean_bond_length_angstrom": 2.203, "formation_energy_ev_per_atom": -0.123, "pressure_gpa": -4.113, "bulk_modulus_gpa": 76.776, "shear_modulus_gpa": 53.551, "hse06_gap_between_levels_at_gamma_ev": 0.333, "failures": ["It gave no response to a field. Its gap in r²SCAN is under 0.25 eV, which is too narrow for a finite field."], "structure_from_the_learned_potential": {"cubic_cell_side_angstrom": 12.417, "positions_angstrom": {"N": [[4.107, 0.334, 2.755], [10.935, 9.067, 2.706], [6.995, 11.05, 2.749], [8.218, 8.801, 1.902], [7.945, 10.876, 6.778], [4.896, 2.822, 1.448], [8.671, 12.362, 4.526], [2.525, 8.209, 8.581], [0.032, 7.004, 8.006], [10.739, 11.032, 5.899], [11.07, 8.331, 5.827], [5.839, 12.037, 5.098], [6.999, 10.266, 12.338], [6.153, 0.423, 0.664], [6.63, 1.392, 3.154], [8.932, 9.517, 4.475], [0.42, 9.73, 7.46], [10.116, 6.736, 3.816], [10.082, 9.696, 8.259], [8.338, 10.76, 9.79]], "Si": [[0.23, 9.226, 2.381], [7.875, 4.577, 0.636], [1.026, 7.192, 3.194], [6.957, 8.649, 0.662], [3.852, 5.75, 0.463], [7.056, 2.287, 9.994], [5.586, 4.439, 1.504], [10.001, 8.188, 11.549], [6.337, 4.829, 7.086], [4.173, 12.3, 4.476], [6.043, 8.319, 4.656], [8.917, 2.832, 11.42], [10.597, 2.598, 2.989], [6.474, 6.488, 10.08], [3.962, 5.313, 7.223], [9.661, 11.893, 1.177], [7.912, 6.864, 11.909], [3.985, 8.507, 3.625], [0.307, 5.6, 9.115], [1.899, 3.221, 4.277], [2.786, 1.439, 5.684], [4.606, 8.148, 1.288], [11.204, 9.74, 6.922], [2.614, 7.084, 4.871], [11.611, 6.859, 6.532], [0.821, 8.471, 8.597], [2.615, 11.77, 12.285], [6.255, 11.418, 6.689], [2.438, 0.166, 2.09], [0.784, 0.527, 6.479], [6.663, 8.328, 8.488], [11.91, 5.122, 0.709], [6.731, 2.712, 6.29], [10.759, 4.727, 6.154], [5.319, 9.101, 6.771], [5.089, 9.922, 9.457], [1.196, 11.363, 10.478], [6.869, 6.154, 5.164], [11.93, 2.72, 1.062], [6.961, 2.867, 4.015], [9.069, 5.55, 4.547], [3.408, 7.671, 7.121], [3.431, 3.073, 0.491], [3.764, 1.219, 7.885], [0.147, 1.694, 8.55], [7.055, 12.342, 3.908], [2.674, 4.779, 9.184], [2.881, 10.385, 4.779], [11.772, 12.03, 4.842], [11.362, 3.801, 8.287], [11.551, 0.111, 10.131], [11.158, 6.062, 11.013], [2.422, 2.369, 9.412], [8.344, 9.964, 8.221], [12.004, 3.913, 4.333], [10.036, 0.367, 3.422], [6.175, 1.138, 7.929], [10.627, 1.2, 12.103], [10.113, 10.336, 9.931], [1.107, 11.115, 3.45], [4.138, 6.14, 10.58], [6.841, 10.942, 10.722], [9.831, 9.346, 1.359], [3.554, 1.311, 11.281], [1.063, 8.488, 0.293], [9.07, 10.961, 5.46], [3.136, 11.418, 8.738], [3.477, 8.351, 10.097], [7.274, 11.554, 1.083], [7.414, 4.563, 9.176], [1.577, 6.274, 1.048], [10.266, 8.422, 4.21], [1.706, 2.4, 1.974], [9.726, 4.437, 9.899], [7.597, 9.499, 3.351], [3.178, 9.416, 12.271], [8.714, 3.962, 2.862], [5.535, 4.733, 3.837], [11.514, 5.903, 3.039], [3.421, 4.902, 4.908], [0.117, 9.267, 10.694], [5.892, 0.709, 11.357], [1.728, 10.803, 6.943], [5.387, 1.269, 1.974]]}}, "structure_relaxed_by_dft": {"cubic_cell_side_angstrom": 12.417, "positions_angstrom": {"N": [[4.09, 0.313, 2.767], [10.927, 9.055, 2.695], [7.013, 11.061, 2.758], [8.205, 8.795, 1.914], [7.96, 10.884, 6.803], [4.856, 2.815, 1.48], [8.678, 12.371, 4.534], [2.547, 8.225, 8.577], [0.051, 7.015, 7.989], [10.75, 11.036, 5.913], [11.084, 8.334, 5.815], [5.836, 12.041, 5.094], [7.016, 10.264, 12.36], [6.153, 0.424, 0.672], [6.621, 1.396, 3.158], [8.941, 9.535, 4.474], [0.436, 9.73, 7.446], [10.109, 6.745, 3.821], [10.092, 9.637, 8.255], [8.38, 10.698, 9.82]], "Si": [[0.229, 9.22, 2.378], [7.831, 4.547, 0.624], [1.037, 7.183, 3.156], [6.928, 8.652, 0.689], [3.864, 5.799, 0.486], [7.029, 2.273, 10.026], [5.558, 4.413, 1.515], [9.871, 8.152, 11.534], [6.344, 4.873, 7.108], [4.155, 12.267, 4.485], [6.031, 8.324, 4.625], [8.948, 2.797, 11.398], [10.61, 2.6, 3.019], [6.458, 6.507, 10.063], [3.969, 5.316, 7.226], [9.675, 11.88, 1.188], [7.847, 6.84, 11.935], [3.965, 8.505, 3.607], [0.305, 5.609, 9.113], [1.915, 3.215, 4.243], [2.803, 1.44, 5.666], [4.587, 8.146, 1.279], [11.212, 9.735, 6.928], [2.604, 7.08, 4.868], [11.599, 6.861, 6.528], [0.839, 8.483, 8.595], [2.638, 11.747, 12.299], [6.268, 11.417, 6.679], [2.414, 0.149, 2.101], [0.798, 0.549, 6.492], [6.655, 8.334, 8.469], [11.902, 5.123, 0.699], [6.72, 2.76, 6.28], [10.766, 4.719, 6.149], [5.334, 9.113, 6.734], [5.103, 9.953, 9.489], [1.241, 11.41, 10.465], [6.873, 6.169, 5.167], [11.917, 2.716, 1.069], [6.987, 2.874, 3.982], [9.065, 5.553, 4.548], [3.425, 7.701, 7.107], [3.407, 3.055, 0.479], [3.765, 1.264, 7.869], [0.156, 1.698, 8.57], [7.06, 12.348, 3.913], [2.682, 4.8, 9.2], [2.883, 10.348, 4.8], [11.794, 12.028, 4.858], [11.369, 3.798, 8.277], [11.554, 0.091, 10.111], [11.122, 6.075, 11.007], [2.438, 2.374, 9.432], [8.361, 9.941, 8.236], [12.032, 3.946, 4.325], [10.042, 0.361, 3.424], [6.165, 1.146, 7.919], [10.66, 1.167, 12.116], [10.184, 10.158, 9.982], [1.107, 11.098, 3.456], [4.134, 6.165, 10.596], [6.889, 10.923, 10.733], [9.816, 9.323, 1.344], [3.561, 1.286, 11.294], [1.0, 8.531, 0.252], [9.079, 10.969, 5.477], [3.126, 11.453, 8.732], [3.496, 8.375, 10.117], [7.294, 11.565, 1.094], [7.399, 4.561, 9.202], [1.566, 6.302, 0.992], [10.27, 8.438, 4.207], [1.682, 2.38, 1.962], [9.719, 4.432, 9.879], [7.599, 9.503, 3.356], [3.142, 9.409, 12.258], [8.741, 3.966, 2.848], [5.521, 4.744, 3.863], [11.507, 5.933, 3.016], [3.411, 4.897, 4.915], [0.122, 9.344, 10.637], [5.888, 0.697, 11.361], [1.735, 10.817, 6.937], [5.362, 1.255, 1.983]]}}, "run_times": ["melt and quenches on learned NEPs in LAMMPS, and an anneal on PET-MAD-S 1.6, 6 runs (97 to 104 atoms): 3,228 to 4,274 s each on 4 vCPUs (AMD EPYC).", "r²SCAN+rVV10 relaxation in VASP, 6 runs (97 to 104 atoms): 393 to 1,210 s each on 16 vCPUs (AMD EPYC, Intel Xeon).", "r²SCAN response to a field in VASP, with no result: 106 s on 16 vCPUs (AMD EPYC).", "r²SCAN+rVV10 elastic constants in VASP, 6 runs (97 to 104 atoms): 672 to 1,580 s each on 16 vCPUs (AMD EPYC, Intel Xeon).", "HSE06 levels in VASP, 4 runs (97 to 104 atoms): 89 to 180 s each on 16 vCPUs (AMD EPYC, Intel Xeon).", "r²SCAN optical spectrum in VASP, 4 runs (97 to 104 atoms): 342 to 974 s each on 16 vCPUs (AMD EPYC, Intel Xeon).", "r²SCAN response to a field in VASP, 3 runs (97 to 103 atoms): 2,197 to 2,876 s each on 16 vCPUs (AMD EPYC).", "r²SCAN+rVV10 force constants in VASP, 3 runs (97 to 103 atoms): 907 to 1,618 s each on 16 vCPUs (AMD EPYC, Intel Xeon)."]}